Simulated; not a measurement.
{"formula": "CsPrZnTe3", "space_group": "Cmcm", "property": "effective masses", "method": {"name": "r²SCAN+rVV10 without spin–orbit coupling or phonons, as the bare bands' conductivity masses, averaged over each edge's carriers at 300 K", "program": "Our DFT code and BoltzTraP2 26.3.1", "known_error": "We have no test with 4f electrons in the core, and in our tests against HSE06 with spin–orbit coupling, r²SCAN's mean masses were 8% off for the electrons of 12 semiconductors and 13% off for the holes of nine, which were mostly too light."}, "notes": ["A carrier's mass is the harmonic mean over directions.", "The distance to the next band is the least at one k-point, among the states within 0.1 eV of the edge.", "Spin–orbit coupling on its heavy atoms can change the masses markedly.", "Real 4f levels, which are left out, can lie within the gap, and then take the place of a band edge.", "Coordinates of k are in the reciprocal axes of the conventional cell.", "The remaining notes are on the crystal's structure and ground state.", "Pr is calculated as trivalent, with its 4f electrons held in the core, so their moment and levels are left out. Its PAW file is pslibrary's, regenerated with an added f projector that was set by agreement with VASP.", "The gap in r²SCAN+rVV10 is typically 20 to 30% too narrow, by our tests.", "With spin–orbit coupling a gap in r²SCAN+rVV10 is usually too narrow, so it needn't be nearer the real one than the gap without.", "The ground state's values with spin–orbit coupling are our DFT code's without it, plus the changes that VASP finds in r²SCAN, since our DFT code can't add it with our PAW files that hold 4f electrons in the core."], "caution": "The crystal's structure or ground state is in some doubt; see the notes after the results.", "values": {"electron_mass_mₑ": 0.56, "electron_masses_by_direction_mₑ": {"along a": 0.24, "along c": 1.1, "along b": 2.7}, "electron_density_of_states_mass_mₑ": 0.88, "effective_density_of_conduction_states_at_300_K_per_cm3": 2.1e+19, "conduction_bottom_at": "zone-boundary point k = (0, 1, 0)", "distance_to_the_next_conduction_band_eV": 0.2, "hole_mass_mₑ": 0.49, "hole_masses_by_direction_mₑ": {"along a": 0.19, "along b": 2.0, "along c": 2.3}, "hole_density_of_states_mass_mₑ": 0.85, "effective_density_of_valence_states_at_300_K_per_cm3": 2e+19, "valence_top_at": "Γ", "distance_to_the_next_valence_band_eV": 0.02}, "structure": {"cell": {"a": 4.498, "b": 16.671, "c": 12.006}, "sites": [["Cs", "4c", 0, 0.2576, 0.25], ["Pr", "4a", 0, 0, 0], ["Zn", "4c", 0, 0.5409, 0.25], ["Te", "4c", 0, 0.9417, 0.25], ["Te", "8f", 0, 0.3729, 0.565]], "relaxed_in": "r²SCAN+rVV10", "starting_structure": "a measured one from the Crystallography Open Database"}, "ground_state": {"method": "r²SCAN+rVV10", "program": "our DFT code", "energy_above_hull_meV_per_atom": 0, "magnetic_order_without_4f_moments": "none"}, "notes_on_the_results": {"notes": ["The remaining notes are on the crystal's structure and ground state.", "The ground state's band edges weren't searched for again with spin–orbit coupling, so its gap with that may be too wide."]}, "run_times": {"this_property": ["Our DFT code, r²SCAN+rVV10 single point with band energies, 6 runs (12 atoms, 24 k-points): from 8 s (bands at 28 k-points) to 25 s (bands at 320 k-points) on 16 vCPUs (AMD EPYC), summing to 1.8 min.", "BoltzTraP2, band interpolation and Boltzmann transport (12 atoms, 6 bands, 561 irreducible k-points): 15 s on 4 vCPUs (AMD EPYC).", "Together these used 30 vCPU-minutes."]}}